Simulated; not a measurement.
{"material": "amorphous SiO₂/largely crystalline HfO₂ with an oxide layer of 75% Sc and 25% Sm", "family": "dipole layers between amorphous silica and largely crystalline hafnia", "design": {"dopant": "Sm", "codopant": "Sc", "share": 75}, "added_cations_1e14_per_cm2": {"Sc": 5.44, "Sm": 1.81}, "method": "Learned potentials made this structure. NEP89 quenched the two films, and PET-MAD relaxed them, and then, with every mass set to 25 u, melted the middle of the stack at 5000 K, held it at 3200 K for 4.5 ps, cooled it to 1400 K in 9 ps and then to 100 K, and relaxed it. r²SCAN in our DFT code at 500 eV (PAW, Γ point, dipole correction) then relaxed it for up to 12 steps, towards 0.12 eV/Å. Atoms tagged 0 stayed where the potentials put them, and those tagged 2 moved as one body. The undoped stacks' and crystalline oxides' values were calculated beforehand in our DFT code, with the same PAW files. A threshold shift is the vacuum step of a blank, which is the same stack with a layer of HfO₂, less this stack's. The learned potential is poor for open 4f shells, so it melted Y in place of Sm, and only the DFT relaxation tells the two apart. There Sm is trivalent, with its 4f electrons held in the core, so their levels are left out of the gap.", "check_against_measurements": "This method missed its check: for six elements, differences between mean shifts were 0.32 V off, where 0.25 was allowed and predicting no change gives 0.44. That supports a large change's direction, and not its size. The other quantities are unchecked. Measured with Sc alone, in other stacks: −0.05 V for a whole film of its oxide, with fixed charge taken out (Adachi et al., ECS Transactions 11(4), 157, 2007). No measured shift was compared for Sm.", "limits": "There is no silicon channel, gate metal or fixed charge, and the layer was put at the interface by hand. The potentials have no explicit long-range electrostatics. PET-MAD's energies favour large dipoles more than r²SCAN's do, so it probably exaggerates differences between layers. The slab's free faces can set its gap. The melt's height is fixed by an assumed volume for each oxide, which the added thickness mostly repeats.", "note": "This is one small glass. Its step scatters from glass to glass by 0.6 to 1.2 V, depending on the layer, so only the mean of many is a prediction. A state's shares are as our DFT code divides it among the atoms, and another division would give other shares.", "caution": "Some of these results are doubtful; see the notes after them.", "zero_of_the_shifts": "The blank only adds HfO₂ to HfO₂, which should shift nothing, yet its vacuum step lies 0.26 ± 0.05 V from that of the stack with no layer, for an unknown cause. So the zero of these shifts is unsure by about that much, and those from the blank were mostly more negative than the measured ones. This layer's mean shift is negative from the blank and positive from the stack with no layer, so the calculation doesn't show which way it moves a threshold.", "threshold_shift_of_all_cells_V": {"mean": -0.193, "standard_error": 0.064, "cells": 128, "mean_from_the_stack_with_no_layer": 0.072}, "r2SCAN": {"vacuum_step_hafnia_less_silica_eV": -1.881, "slab_gap_eV": 3.913, "highest_filled_state_shares": {"O": 0.94, "Si": 0.01, "Hf": 0.03, "Sm": 0.0, "Sc": 0.01}, "lowest_empty_state_shares": {"O": 0.39, "Si": 0.0, "Hf": 0.61, "Sm": 0.0, "Sc": 0.0}, "threshold_shift_V": -0.046, "largest_force_left_eV_per_angstrom": 0.056, "dopants": {"Sc": {"effective_coordination_number": 4.68, "oxygen_bond_angstrom": 2.066, "share_of_its_oxygens_on_Si": 0.4, "share_of_its_oxygens_on_Hf": 0.56}, "Sm": {"effective_coordination_number": 5.87, "oxygen_bond_angstrom": 2.332, "share_of_its_oxygens_on_Si": 0.33, "share_of_its_oxygens_on_Hf": 0.5}}, "Si_O_Si_bridges": 41, "oxygens_on_one_Si": 14, "O_O_bonds": 0}, "structure_from_the_learned_potentials": {"cell_angstrom": [10.5, 10.5, 29.0], "elements": "O O O O Si O O Si Si Si O O Si O O O O Si Si O O O O O Si Si O Si O O O O O Si Si Si O Si Si Si Si O O O O O O Si O O O O O O O O O O Si Si Si O O Si O O Si O O O Si O O O O O Hf O O Hf O O O O Hf O O O O O O O Hf O Hf O Hf O O Hf O O Hf Hf Hf Hf O Hf Hf O O Hf O O Hf O O O O O O Hf Hf O Hf O O O O O Hf Hf Hf O O Hf O Hf O O Hf O O O Sm O O Sc Sc Sm O O O Sc Sc O O Sc O O Sc O O O", "tags": "10110100000110001001000101100101011111111000110110010101111011101001000121111222212212211111221112221112111221121212212121112112121222221221122211111111111111111111", "positions_angstrom": [[2.729, 5.814, 10.498], [8.428, 9.501, 7.444], [1.138, 2.565, 9.708], [0.364, 7.182, 12.983], [6.46, 1.243, 5.967], [9.637, 4.874, 12.739], [7.334, 5.438, 5.684], [0.918, 10.482, 6.481], [5.293, 10.36, 8.212], [8.407, 6.592, 6.143], [3.147, 2.494, 6.05], [8.092, 2.83, 13.584], [8.569, 8.56, 10.87], [2.041, 4.934, 6.02], [6.105, 4.55, 7.934], [6.341, 0.931, 7.56], [5.184, 0.0, 9.787], [0.314, 2.493, 8.294], [7.405, 8.448, 8.139], [1.377, 0.072, 10.054], [0.814, 1.424, 7.204], [8.409, 8.034, 5.312], [5.873, 8.886, 7.751], [0.095, 10.283, 13.493], [0.693, 5.272, 6.888], [5.636, 1.396, 10.49], [7.028, 5.073, 12.659], [3.574, 0.929, 6.096], [9.287, 2.164, 8.687], [5.112, 2.636, 9.588], [3.861, 0.274, 7.571], [2.716, 10.278, 13.924], [2.281, 0.068, 5.583], [0.847, 9.244, 9.316], [4.102, 5.682, 11.364], [10.036, 6.251, 11.995], [3.108, 3.043, 17.73], [1.497, 6.459, 9.7], [8.642, 2.158, 10.198], [5.232, 6.924, 15.418], [1.404, 0.727, 13.646], [7.872, 6.982, 7.635], [10.147, 10.115, 5.533], [5.003, 0.852, 5.297], [7.289, 1.32, 10.406], [1.81, 8.044, 9.742], [0.218, 3.897, 7.553], [8.237, 4.054, 12.516], [1.657, 1.545, 12.238], [9.927, 5.966, 6.117], [1.153, 6.205, 8.116], [8.61, 7.051, 11.588], [7.592, 0.254, 5.307], [8.65, 0.675, 15.531], [3.555, 4.084, 8.061], [8.381, 3.562, 10.936], [4.848, 6.981, 11.949], [8.352, 2.925, 17.855], [0.909, 1.394, 10.823], [6.264, 4.364, 6.302], [4.33, 4.285, 14.078], [9.898, 8.94, 10.011], [0.193, 6.003, 10.538], [4.898, 4.13, 8.974], [9.777, 1.378, 11.156], [6.743, 2.852, 5.852], [3.355, 4.049, 6.435], [1.16, 1.769, 14.844], [0.94, 9.397, 7.685], [4.732, 4.597, 5.747], [8.635, 9.6, 5.834], [7.415, 8.479, 9.746], [4.576, 9.582, 21.887], [5.872, 3.654, 16.569], [9.008, 6.265, 18.01], [0.408, 4.509, 16.406], [1.736, 3.152, 16.151], [7.344, 0.836, 23.647], [2.046, 9.58, 21.681], [0.804, 2.583, 23.269], [7.344, 7.838, 23.659], [0.838, 4.49, 19.425], [7.344, 4.331, 23.653], [4.901, 4.336, 23.696], [4.795, 0.713, 17.783], [4.901, 7.83, 23.698], [4.58, 2.585, 21.882], [8.194, 9.31, 17.803], [8.134, 0.875, 19.84], [5.563, 6.506, 16.961], [3.329, 4.276, 20.049], [6.214, 7.56, 19.415], [6.049, 2.583, 23.276], [9.823, 9.582, 21.89], [4.761, 4.357, 17.963], [6.229, 4.722, 19.271], [7.195, 2.805, 19.505], [4.902, 0.835, 23.698], [7.295, 6.091, 21.698], [6.048, 9.582, 23.279], [3.841, 4.58, 12.545], [3.252, 7.885, 20.049], [1.833, 9.443, 19.491], [0.799, 6.083, 23.272], [2.025, 2.744, 19.448], [3.038, 9.348, 15.826], [2.703, 0.828, 19.84], [3.461, 7.833, 22.167], [6.044, 6.084, 23.279], [8.591, 4.334, 20.075], [6.383, 7.828, 14.667], [8.708, 7.834, 22.18], [5.329, 2.349, 18.936], [7.294, 9.584, 21.694], [7.681, 6.146, 19.55], [4.578, 6.085, 21.879], [10.156, 4.337, 23.7], [1.11, 8.67, 16.076], [2.098, 7.836, 23.645], [6.597, 0.902, 17.034], [9.824, 6.086, 21.886], [2.109, 6.046, 19.584], [7.258, 9.452, 19.605], [3.486, 6.093, 18.154], [3.464, 4.334, 22.164], [3.055, 9.402, 17.906], [5.227, 5.586, 14.492], [2.051, 2.585, 21.681], [5.366, 9.906, 19.228], [2.098, 4.33, 23.638], [4.629, 7.895, 18.286], [3.466, 0.833, 22.164], [8.712, 4.335, 22.179], [10.157, 0.834, 23.698], [9.827, 2.587, 21.886], [0.803, 9.58, 23.271], [8.613, 7.923, 20.118], [8.714, 0.834, 22.176], [2.097, 0.831, 23.635], [5.167, 2.883, 14.202], [9.909, 8.121, 17.524], [2.048, 6.089, 21.685], [10.155, 7.831, 23.703], [7.3, 2.589, 21.692], [9.286, 0.944, 17.606], [9.034, 8.254, 15.65], [3.067, 4.138, 15.078], [4.621, 1.004, 13.8], [6.842, 2.33, 15.498], [8.506, 0.687, 13.299], [0.157, 9.884, 18.496], [8.098, 9.412, 12.132], [5.078, 5.128, 10.192], [9.875, 4.296, 18.036], [0.02, 8.455, 14.405], [5.075, 1.33, 11.959], [6.405, 0.398, 14.362], [7.148, 9.572, 15.871], [3.747, 7.6, 15.3], [5.218, 9.179, 16.748], [6.589, 6.925, 12.794], [0.616, 2.296, 17.971], [0.918, 7.509, 18.89], [3.806, 0.782, 16.001]]}, "structure_after_r2SCAN": {"cell_angstrom": [10.5, 10.5, 29.0], "elements": "O O O O Si O O Si Si Si O O Si O O O O Si Si O O O O O Si Si O Si O O O O O Si Si Si O Si Si Si Si O O O O O O Si O O O O O O O O O O Si Si Si O O Si O O Si O O O Si O O O O O Hf O O Hf O O O O Hf O O O O O O O Hf O Hf O Hf O O Hf O O Hf Hf Hf Hf O Hf Hf O O Hf O O Hf O O O O O O Hf Hf O Hf O O O O O Hf Hf Hf O O Hf O Hf O O Hf O O O Sm O O Sc Sc Sm O O O Sc Sc O O Sc O O Sc O O O", "tags": "10110100000110001001000101100101011111111000110110010101111011101001000121111222212212211111221112221112111221121212212121112112121222221221122211111111111111111111", "positions_angstrom": [[2.852, 5.924, 10.364], [8.428, 9.501, 7.444], [1.175, 2.629, 9.669], [0.434, 7.318, 12.968], [6.46, 1.243, 5.967], [9.669, 4.994, 12.711], [7.334, 5.438, 5.684], [0.918, 10.482, 6.481], [5.293, 10.36, 8.212], [8.407, 6.592, 6.143], [3.147, 2.494, 6.05], [8.065, 3.062, 13.476], [8.598, 8.621, 10.833], [2.041, 4.934, 6.02], [6.105, 4.55, 7.934], [6.341, 0.931, 7.56], [5.25, 0.02, 9.792], [0.314, 2.493, 8.294], [7.405, 8.448, 8.139], [1.406, 0.142, 10.08], [0.814, 1.424, 7.204], [8.409, 8.034, 5.312], [5.873, 8.886, 7.751], [0.185, 10.493, 13.482], [0.693, 5.272, 6.888], [5.658, 1.433, 10.482], [7.058, 5.326, 12.507], [3.574, 0.929, 6.096], [9.287, 2.164, 8.687], [5.127, 2.631, 9.545], [3.861, 0.274, 7.571], [2.801, 10.583, 13.915], [2.281, 0.068, 5.583], [0.864, 9.322, 9.32], [4.204, 5.86, 11.26], [10.129, 6.358, 11.988], [3.371, 3.477, 17.641], [1.55, 6.518, 9.664], [8.656, 2.262, 10.188], [5.405, 7.299, 15.32], [1.457, 0.983, 13.643], [7.872, 6.982, 7.635], [10.147, 10.115, 5.533], [5.003, 0.852, 5.297], [7.327, 1.401, 10.505], [1.8, 8.11, 9.747], [0.218, 3.897, 7.553], [8.234, 4.27, 12.404], [1.694, 1.759, 12.212], [9.927, 5.966, 6.117], [1.153, 6.205, 8.116], [8.729, 7.13, 11.516], [7.592, 0.254, 5.307], [8.722, 1.01, 15.374], [3.555, 4.084, 8.061], [8.405, 3.704, 10.847], [4.942, 7.196, 11.76], [8.582, 3.421, 17.755], [0.955, 1.497, 10.81], [6.264, 4.364, 6.302], [4.47, 4.639, 14.012], [9.898, 9.088, 9.997], [0.311, 6.027, 10.566], [4.898, 4.13, 8.974], [9.82, 1.512, 11.138], [6.743, 2.852, 5.852], [3.355, 4.049, 6.435], [1.252, 2.044, 14.84], [0.94, 9.397, 7.685], [4.732, 4.597, 5.747], [8.635, 9.6, 5.834], [7.43, 8.492, 9.738], [4.848, 10.091, 21.786], [6.052, 4.066, 16.43], [9.278, 6.712, 17.94], [0.623, 4.844, 16.276], [1.942, 3.473, 16.083], [7.617, 1.345, 23.546], [2.319, 10.09, 21.58], [1.077, 3.092, 23.168], [7.616, 8.348, 23.557], [1.108, 4.977, 19.313], [7.616, 4.84, 23.552], [5.173, 4.846, 23.594], [4.958, 1.214, 17.729], [5.173, 8.34, 23.597], [4.852, 3.094, 21.781], [8.396, 9.777, 17.709], [8.373, 1.366, 19.741], [5.789, 6.914, 16.858], [3.599, 4.777, 19.956], [6.477, 8.041, 19.3], [6.322, 3.092, 23.174], [10.095, 10.091, 21.789], [5.014, 4.826, 17.836], [6.509, 5.208, 19.116], [7.45, 3.298, 19.405], [5.174, 1.344, 23.597], [7.568, 6.6, 21.596], [6.32, 10.091, 23.178], [3.897, 4.866, 12.514], [3.518, 8.364, 19.96], [2.063, 9.918, 19.415], [1.071, 6.592, 23.17], [2.303, 3.235, 19.356], [3.202, 9.713, 15.791], [3.005, 1.314, 19.735], [3.733, 8.342, 22.065], [6.316, 6.593, 23.178], [8.855, 4.825, 19.984], [6.54, 8.187, 14.547], [8.98, 8.344, 22.079], [5.581, 2.841, 18.86], [7.566, 10.093, 21.592], [7.936, 6.629, 19.456], [4.85, 6.594, 21.778], [10.429, 4.846, 23.599], [1.284, 9.008, 16.052], [2.37, 8.345, 23.544], [6.75, 1.346, 16.945], [10.096, 6.596, 21.784], [2.365, 6.534, 19.49], [7.486, 9.952, 19.507], [3.713, 6.567, 18.047], [3.736, 4.843, 22.062], [3.259, 9.845, 17.843], [5.362, 5.966, 14.378], [2.323, 3.094, 21.58], [5.596, 10.374, 19.106], [2.37, 4.839, 23.537], [4.87, 8.352, 18.2], [3.738, 1.342, 22.063], [8.984, 4.844, 22.077], [10.43, 1.344, 23.597], [10.099, 3.096, 21.785], [1.075, 10.09, 23.17], [8.875, 8.428, 20.005], [8.987, 1.343, 22.074], [2.37, 1.34, 23.534], [5.28, 3.224, 14.097], [10.128, 8.58, 17.493], [2.32, 6.598, 21.584], [10.427, 8.34, 23.601], [7.572, 3.098, 21.591], [9.51, 1.402, 17.422], [9.224, 8.611, 15.624], [3.241, 4.514, 15.046], [4.662, 1.341, 13.802], [6.96, 2.689, 15.337], [8.49, 0.852, 13.128], [0.397, 10.351, 18.429], [8.03, 9.395, 12.114], [5.157, 5.126, 10.181], [10.124, 4.764, 17.935], [0.195, 8.653, 14.373], [5.059, 1.438, 11.932], [6.433, 0.712, 14.329], [7.275, 9.95, 15.808], [3.921, 7.98, 15.245], [5.373, 9.601, 16.646], [6.659, 7.214, 12.67], [0.893, 2.746, 17.925], [1.162, 7.996, 18.851], [3.918, 1.203, 15.952]]}, "notes_on_the_results": {"known_limit": "Where our DFT code holds a lanthanide's 4f shell in the core, it uses pslibrary's PAW files with an added f projector. That projector was set by agreement with VASP, so a repeat in VASP isn't wholly independent. "}, "run_times": ["melt and quench of 2 cells with the learned potential PET-MAD, 64 runs (164 atoms): 2,531 to 5,647 s each on 4 vCPUs (AMD EPYC, Intel Xeon).", "r²SCAN relaxation in our DFT code, 128 runs (164 atoms): 131 to 772 s each on 16 vCPUs (AMD EPYC, Intel Xeon).", "HSE06 single point in our DFT code, 4 runs (164 atoms): 539 to 1,003 s each on 16 vCPUs (AMD EPYC, Intel Xeon)."]}